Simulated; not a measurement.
{"formula": "Er2CdS4", "space_group": "Fd-3m", "property": "Bader charges", "method": {"name": "r²SCAN, with Bader's analysis of the density", "program": "our DFT code", "known_error": "In our tests on ten compounds of lanthanides with 4f in the core, our DFT code's charge on the lanthanide was 0.03 to 0.08 e higher than VASP's, and no other element's differed by more."}, "notes": ["A Bader charge is not an oxidation state: in a salt it's usually smaller, and in an alloy it also counts how the atoms share the space.", "Our own script averages the atoms' charges, and gives any maximum of the density on a bond between two like atoms of a non-metal or metalloid to those atoms.", "The remaining notes are on the crystal's structure and ground state.", "Er is calculated as trivalent, with its 4f electrons held in the core, so their moment and levels are left out. Its PAW file is pslibrary's, regenerated with an added f projector that was set by agreement with VASP.", "The gap in r²SCAN is typically 20 to 30% too narrow, by our tests."], "caution": "The crystal's structure or ground state is in some doubt; see the notes after the results.", "structure": {"origin_choice": 2, "cell": {"a": 11.155}, "sites": [["Er", "16c", 0, 0, 0], ["Cd", "8b", 0.375, 0.375, 0.375], ["S", "32e", 0.2425, 0.2425, 0.2425]], "relaxed_in": "r²SCAN", "starting_structure": "a measured one from the Crystallography Open Database"}, "values": {"mean_charges_e": {"Er": 1.99, "Cd": 1.02, "S": -1.25}, "mean_basin_volumes_Å3": {"Er": 14.7, "Cd": 21.2, "S": 30.7}}, "ground_state": {"method": "r²SCAN", "program": "our DFT code", "energy_above_hull_meV_per_atom": 0, "magnetic_order_without_4f_moments": "none"}, "notes_on_the_results": {"notes": ["The remaining notes are on the crystal's structure and ground state.", "Learned potentials relaxed some other structures of this formula and put them higher, and DFT didn't calculate them, so one may still be lower."]}, "run_times": {"this_property": ["Our DFT code, r²SCAN single point with Bader charges (14 atoms, 5×5×5 k-mesh): 17 s on 4 vCPUs (AMD EPYC)."]}}